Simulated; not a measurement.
{"formula": "Rb3Ag3MgBr8", "space_group": "R-3m", "property": "relaxed structure and formation energy", "method": {"name": "r²SCAN+rVV10", "program": "dft"}, "notes": ["A learned potential took the relaxation's first steps, and DFT finished it. No distortion of lower symmetry was looked for, except any that an order of spins or orbitals brings, so the crystal may be unstable against one.", "The hull is built from a list of measured and predicted phases of these elements, in the same method. Most of those were relaxed by a learned potential and then loosely by DFT, which in a few left the potential's cell as it was.", "In our tests the cohesive energies of 22 transition metals missed by 0.4 eV per atom on average, and a compound carries its elements' errors in proportion.", "A label such as Br1 counts that element's sites, in the structure's order.", "The formation energy is relative to bcc Rb, fcc Ag, hcp Mg and solid Br₂.", "Our list of phases has no other structure of this formula, so none was compared.", "r²SCAN+rVV10 puts Cu's and Ag's filled d levels too high, so such a compound's gap is typically 1 to 2 eV too narrow, and can close."], "structure": {"cell": {"a": 8.398, "c": 23.18}, "sites": [["Rb", "9d", 0.5, 0, 0.5], ["Ag", "9e", 0.5, 0, 0], ["Mg", "3a", 0, 0, 0], ["Br", "6c", 0, 0, 0.2671], ["Br", "18h", 0.1565, 0.8435, 0.0644]], "relaxed_in": "r²SCAN+rVV10", "before_relaxation": {"source": "a calculated one from the Alexandria database", "space_group": "C2/m", "cell": {"a": 15.234, "b": 8.496, "c": 9.24, "beta": 122.72}, "sites": [["Rb", "2a", 0, 0, 0], ["Rb", "4e", 0.25, 0.25, 0], ["Ag", "2d", 0, 0.5, 0.5], ["Ag", "4f", 0.25, 0.25, 0.5], ["Mg", "2c", 0, 0, 0.5], ["Br", "4i", 0.2162, 0, 0.6869], ["Br", "4i", 0.264, 0, 0.3062], ["Br", "8j", 0.0089, 0.2346, 0.3052]]}}, "values": {"formation_energy_eV_per_atom": -1.261, "energy_above_hull_meV_per_atom": 63, "cohesive_energy_eV_per_atom": 2.97, "band_gap_eV": 2.93, "gap_is_direct": false, "least_direct_gap_eV": 3.02, "density_g_per_cm3": 4.38, "volume_Å3_per_atom": 31.46, "magnetic_order": "none", "dimensions_of_bonding": 3, "is_polar": false, "nearest_neighbours_Å": {"Mg–Br": 2.72, "Ag–Br": 2.87, "Rb–Br": 3.34}, "neighbours": {"Rb": "6 Br (4 at 3.34 and 2 at 3.36 Å) [RbBr₆ octahedron, angles 72 to 108°]", "Ag": "6 Br (2 at 2.87 and 4 at 2.91 Å) [AgBr₆ octahedron, angles 80 to 100°]", "Mg": "6 Br at 2.72 Å [MgBr₆ octahedron]", "Br1": "3 Ag at 2.87 Å and 3 Rb at 3.36 Å", "Br2": "1 Mg at 2.72 Å, 2 Ag at 2.91 Å and 2 Rb at 3.34 Å"}, "lowest_mixture_of_other_formulas": [{"formula": "Rb2AgBr3", "space_group": "Pnma", "share_of_atoms": 0.4, "formation_energy_eV_per_atom": -1.481, "structure_is_from": "the Materials Project"}, {"formula": "RbMgBr3", "space_group": "P6_3/mmc", "share_of_atoms": 0.333, "formation_energy_eV_per_atom": -1.848, "structure_is_by_analogy": true}, {"formula": "AgBr", "space_group": "Fm-3m", "share_of_atoms": 0.267, "formation_energy_eV_per_atom": -0.436, "structure_is_from": "the Materials Project"}], "energy_above_that_mixture_meV_per_atom": 63}, "notes_on_the_results": {"notes": ["The crystal's relaxation began in space group C2/m with 15 atoms in the primitive cell, and ended within 0.03 Å of the higher symmetry of space group R-3m.", "Through its 6 Br, Ag shares edges with 4 Ag and 2 Mg. Through its 6 Br, Mg shares edges with 6 Ag. That count leaves out Rb.", "No moments survive from a start with parallel spins.", "The band gap is indirect, from the zone-boundary point k = (0, 0, 1.5) to Γ. The least direct gap lies at Γ. Here k is in the reciprocal axes of the conventional cell."], "on_the_method": {"known_error": "On compounds with a large volume per atom in our tests, it missed measured formation enthalpies by 0.06 eV per atom and volumes by 1.7% on average. Its competing phases and elements may have used any of our builds. Put on one zero, their energies agreed within 0.13 meV per atom in nine of ten, but about one magnetic run in fifty ended in another state."}}, "run_times": {"relaxation_and_ground_state": ["The learned potential PET-MAD, first guess at the structure, which DFT may not use (15 atoms): 10 s on 4 vCPUs (AMD EPYC).", "r²SCAN+rVV10 single point (15 atoms, 3×3×3 k-mesh, spin-polarised): 9 s on 16 vCPUs (Intel Xeon).", "r²SCAN+rVV10 relaxation, 3 runs (15 atoms): from 13 s (3×3×3 k-mesh, 4 steps) to 15 s (3×3×3 k-mesh, 5 steps) on 16 vCPUs (Intel Xeon), summing to 41 s.", "r²SCAN+rVV10 single point with band energies, 2 runs (15 atoms, 3×3×3 k-mesh): 12 s (bands at 65 k-points) and 14 s (bands at 35 k-points) on 16 vCPUs (Intel Xeon).", "Together these used 21 vCPU-minutes."]}}